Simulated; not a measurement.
{"formula": "Pd3Au3In", "space_group": "R-3m", "property": "Mössbauer parameters", "of": {"nucleus": "197Au"}, "method": {"name": "r²SCAN", "program": "dft", "known_error": "Those of linear gold(I) were 11 to 38% too small, and those of square-planar gold(III) up to 1.9 mm/s off, most of all where the measured one is near zero."}, "notes": ["Spin–orbit coupling is left out, which can move the gradients at and beside Au and In. In our tests it moved some heavy elements' by next to nothing, and Bi's in Bi₂Se₃ by over half."], "values": {"sites": {"Au": {"isomer_shift_mm_per_s": null, "quadrupole_splitting_mm_per_s": 1.86, "Vzz_1e21_V_per_m2": 17.4, "asymmetry": 0.13, "Vzz_axis": "at 68° to its shortest bond (to Pd)"}}}, "structure": {"cell": {"a": 8.956, "c": 5.497}, "sites": [["Pd", "9d", 0.5, 0, 0.5], ["Au", "9e", 0.5, 0, 0], ["In", "3a", 0, 0, 0]], "relaxed_in": "r²SCAN", "starting_structure": "a calculated one from the Alexandria database"}, "ground_state": {"method": "r²SCAN", "program": "dft", "energy_above_hull_meV_per_atom": 95, "magnetic_order": "none"}, "notes_on_the_results": {"notes": ["The parameters are for atoms at rest. Velocities are for the γ ray of 77.3 keV. The splitting has the sign of eQVzz, for the ground level's tabulated quadrupole moment Q of +547 mb (Stone, IAEA, INDC(NDS)-0833, 2021).", "At Au the isomer shift comes out as +1.21 mm/s.", "By Löwdin's projections in the DFT code, Au's d orbitals hold 9.75 electrons, and dxy + dx²−y² − (dxz + dyz)/2 − dz² is −0.05, with z along the axis of Vzz. These counts move charge from anions to cations, so they compare only between sites with like neighbours, and to about 0.03 electron. A positive imbalance makes Vzz more positive, but uneven p orbitals, which aren't counted, often outweigh it.", "The isomer shift is against a source in Pt, from the density at the nucleus by a straight line that is fitted to the measured shifts of 12 sites. It misses those by nearly a fifth of their range, so the shift isn't given as a value."]}, "run_times": {"this_property": ["r²SCAN single point with electric field gradients (7 atoms, 15×15×15 k-mesh): 42 s on 4 vCPUs (Intel Xeon).", "r²SCAN single point with electric field gradients on a coarser k-mesh as a check (7 atoms, 1,372 k-points): 55 s on 4 vCPUs (Intel Xeon).", "r²SCAN single point (7 atoms, 9×9×9 k-mesh): 28 s on 4 vCPUs (Intel Xeon).", "Together these used 8.3 vCPU-minutes."]}}